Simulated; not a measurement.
{"formula": "Rb3Mn2GeBr9", "space_group": "P-3m1", "property": "Bader charges", "method": {"name": "r²SCAN+U+rVV10 (U = 1.7 eV on Mn), with Bader's analysis of the density", "program": "our DFT code", "known_error": "In our tests on over 100 crystals, our DFT code's and VASP's mean charges of an element differed by 0.01 e in the median, and by about 0.3 e at most, in perchlorates, where our DFT code's match a calculation with all the electrons."}, "notes": ["Sites are numbered by element in the order of the structure's list, and are given only where an element's atoms differ by 0.05 e or more.", "A Bader charge is not an oxidation state: in a salt it's usually smaller, and in an alloy it also counts how the atoms share the space.", "Our own script averages the atoms' charges, and gives any maximum of the density on a bond between two like atoms of a non-metal or metalloid to those atoms.", "The remaining notes are on the crystal's structure and ground state.", "In our tests on five chlorides and bromides, the gap in r²SCAN with a U was up to 1.5 eV too narrow.", "r²SCAN+U+rVV10 can choose the wrong magnetic order, or give one to a crystal that really has none."], "caution": "The crystal's structure or ground state is in some doubt; see the notes after the results.", "values": {"mean_charges_e": {"Rb": 0.88, "Mn": 1.36, "Ge": 1.04, "Br": -0.71}, "charges_of_unlike_sites_e": {"Br1": -0.75, "Br2": -0.69}, "mean_basin_volumes_Å3": {"Rb": 30.2, "Mn": 11.9, "Ge": 16.4, "Br": 37.3}}, "structure": {"cell": {"a": 7.603, "c": 9.314}, "sites": [["Rb", "1a", 0, 0, 0], ["Rb", "2d", "1/3", "2/3", 0.3333], ["Mn", "2d", "1/3", "2/3", 0.8373], ["Ge", "1b", 0, 0, 0.5], ["Br", "3e", 0.5, 0, 0], ["Br", "6i", 0.1695, 0.8305, 0.6706]], "relaxed_in": "r²SCAN+U+rVV10 (U = 1.7 eV on Mn)", "starting_structure": "a calculated one from the Alexandria database"}, "ground_state": {"method": "r²SCAN+U+rVV10", "program": "our DFT code", "energy_above_hull_meV_per_atom": 31, "magnetic_order": "antiferromagnetic"}, "notes_on_the_results": {"notes": ["The remaining notes are on the crystal's structure and ground state.", "In rougher runs, whose k-points may differ, another magnetic order lies only 1.9 meV per Mn above the one that is given, and has a gap in r²SCAN+U+rVV10 that is about 0.4 eV narrower."]}, "run_times": {"this_property": ["Our DFT code, r²SCAN+U+rVV10 single point with Bader charges (15 atoms, 100 k-points, spin-polarised): 41 s on 16 vCPUs (Intel Xeon)."]}}